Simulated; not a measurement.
{"material": "amorphous SiO₂/largely crystalline HfO₂ with an oxide layer of 75% Ge and 25% Gd", "family": "dipole layers between amorphous silica and largely crystalline hafnia", "design": {"dopant": "Gd", "codopant": "Ge", "share": 75}, "added_cations_1e14_per_cm2": {"Gd": 1.81, "Ge": 5.44}, "method": "Learned potentials made this structure. NEP89 quenched the two films, and PET-MAD relaxed them, and then, with every mass set to 25 u, melted the middle of the stack at 5000 K, held it at 3200 K for 4.5 ps, cooled it to 1400 K in 9 ps and then to 100 K, and relaxed it. r²SCAN in VASP at 420 eV (PAW, Γ point, dipole correction) then relaxed it for up to 12 steps, towards 0.12 eV/Å. Atoms tagged 0 stayed where the potentials put them, and those tagged 2 moved as one body. A threshold shift is the vacuum step of a blank, which is the same stack with a layer of HfO₂, less this stack's. The learned potential is poor for open 4f shells, so it melted Y in place of Gd, and only the DFT relaxation tells the two apart. There Gd is trivalent, with its 4f electrons held in the core, so their levels are left out of the gap. Our DFT code has no PAW file of Eu, Gd or Yb with 4f in the core, so VASP calculated these cells. The undoped ones are our DFT code's.", "check_against_measurements": "This method missed its check: for six elements, differences between mean shifts were 0.32 V off, where 0.25 was allowed and predicting no change gives 0.44. That supports a large change's direction, and not its size. The other quantities are unchecked. Measured with Gd alone, in other stacks: about −0.35 V from a cap of unknown dose, though +0.11 V without the gate's silicon overlayer (Caraveo-Frescas et al., Applied Physics Letters, 2012). No measured shift was compared for Ge.", "limits": "There is no silicon channel, gate metal or fixed charge, and the layer was put at the interface by hand. The potentials have no explicit long-range electrostatics. PET-MAD's energies favour large dipoles more than r²SCAN's do, so it probably exaggerates differences between layers. The slab's free faces can set its gap. The melt's height is fixed by an assumed volume for each oxide, which the added thickness mostly repeats.", "note": "This is one small glass. Its step scatters from glass to glass by 0.6 to 1.2 V, depending on the layer, so only the mean of many is a prediction. A state's shares are of its weight inside VASP's PAW spheres, and another division would give other shares.", "zero_of_the_shifts": "The blank only adds HfO₂ to HfO₂, which should shift nothing, yet its vacuum step lies 0.26 ± 0.05 V from that of the stack with no layer, for an unknown cause. So the zero of these shifts is unsure by about that much, and those from the blank were mostly more negative than the measured ones. This layer's mean shift is negative from the blank and positive from the stack with no layer, so the calculation doesn't show which way it moves a threshold.", "threshold_shift_of_all_cells_V": {"mean": -0.176, "standard_error": 0.08, "cells": 125, "mean_from_the_stack_with_no_layer": 0.092}, "r2SCAN": {"vacuum_step_hafnia_less_silica_eV": -0.787, "slab_gap_eV": 3.36, "highest_filled_state_shares": {"O": 0.94, "Si": 0.0, "Hf": 0.06, "Ge": 0.0, "Gd": 0.0}, "lowest_empty_state_shares": {"O": 0.44, "Si": 0.01, "Hf": 0.1, "Ge": 0.31, "Gd": 0.14}, "threshold_shift_V": -1.212, "largest_force_left_eV_per_angstrom": 0.129, "dopants": {"Gd": {"effective_coordination_number": 5.5, "oxygen_bond_angstrom": 2.302, "share_of_its_oxygens_on_Si": 0.25, "share_of_its_oxygens_on_Hf": 0.58}, "Ge": {"effective_coordination_number": 3.91, "oxygen_bond_angstrom": 1.767, "share_of_its_oxygens_on_Si": 0.15, "share_of_its_oxygens_on_Hf": 0.7}}, "Si_O_Si_bridges": 44, "oxygens_on_one_Si": 8, "O_O_bonds": 0}, "HSE06_on_that_structure": {"slab_gap_eV": 4.413}, "structure_from_the_learned_potentials": {"cell_angstrom": [10.5, 10.5, 29.0], "elements": "O O O O Si O O Si O O O Si O O Si O O Si O O O O O O O O O O Si O Si O Si O O Si O Si O O O O Si O Si O O Si O O Si Si Si O O Si O O O O O Si Si O Si Si O Si Si Si O O O O O O O O O O O Hf Hf O Hf Hf O O O O O O O O O O O O O Hf O Hf O Hf O O O Hf O O O O Hf O O O O O Hf O Hf O Hf Hf Hf Hf Hf Hf Hf Hf O O O Hf Hf O O Hf O O O Hf O Hf O O Ge O Ge Ge Ge O Gd O O Gd O O O O O O O O Ge Ge O", "tags": "10111101010011110011001101001001100010001001010101010111000000010100100111211111222121211122212122222212121112221111221211211111212212222222111211111111111111111111111", "positions_angstrom": [[1.29, 1.978, 9.693], [8.316, 8.392, 5.285], [3.214, 3.528, 16.454], [1.94, 0.503, 11.723], [2.462, 1.807, 10.832], [8.532, 4.919, 12.002], [6.318, 6.711, 5.107], [3.817, 2.275, 15.609], [1.421, 1.264, 5.36], [6.295, 0.66, 10.077], [6.534, 1.057, 5.786], [5.37, 5.598, 5.798], [4.446, 9.338, 10.14], [4.419, 5.109, 9.394], [8.735, 9.068, 11.322], [10.004, 2.842, 12.491], [9.181, 1.003, 5.427], [1.27, 0.757, 8.658], [7.952, 10.318, 11.98], [7.726, 2.396, 11.303], [0.269, 9.429, 5.561], [5.67, 9.144, 5.593], [8.333, 7.616, 11.945], [3.219, 7.396, 8.977], [2.613, 5.385, 7.402], [6.654, 6.015, 10.571], [7.86, 4.992, 7.963], [8.038, 2.604, 7.143], [5.124, 5.571, 10.769], [3.978, 0.631, 5.561], [2.709, 4.539, 6.017], [9.147, 6.254, 9.832], [3.568, 8.025, 10.44], [3.137, 3.019, 6.314], [5.168, 0.045, 7.859], [8.206, 8.943, 8.185], [1.212, 9.866, 9.466], [0.126, 0.5, 5.944], [1.202, 4.577, 5.425], [2.591, 0.856, 7.731], [2.459, 3.148, 11.676], [9.595, 8.329, 7.607], [6.825, 8.054, 5.868], [4.346, 6.896, 11.308], [2.78, 1.459, 6.23], [3.829, 1.374, 10.038], [8.992, 4.563, 5.623], [8.152, 6.236, 11.12], [10.44, 6.802, 5.633], [5.906, 1.119, 12.747], [10.389, 5.257, 6.106], [1.283, 9.656, 11.08], [3.793, 6.082, 8.242], [10.304, 9.326, 11.618], [9.444, 3.708, 9.865], [6.924, 1.01, 11.505], [3.939, 5.173, 5.13], [8.042, 10.459, 7.62], [7.034, 8.044, 7.497], [0.086, 0.824, 7.556], [4.993, 6.322, 7.199], [9.786, 8.22, 5.992], [7.77, 4.099, 6.613], [8.281, 8.994, 9.776], [9.235, 4.966, 8.832], [4.866, 0.246, 9.455], [6.305, 4.276, 5.955], [5.329, 0.082, 6.236], [8.916, 3.454, 11.389], [7.97, 1.132, 6.508], [10.423, 5.112, 7.74], [2.245, 8.378, 11.306], [4.006, 8.224, 14.339], [6.174, 9.768, 15.332], [5.845, 7.024, 23.839], [5.384, 7.039, 20.064], [5.104, 4.634, 18.057], [9.813, 0.032, 20.282], [4.54, 1.701, 18.276], [9.825, 0.281, 17.509], [8.608, 1.773, 22.077], [1.888, 8.77, 23.466], [4.474, 0.021, 22.366], [7.18, 0.378, 19.551], [9.721, 3.523, 22.366], [6.146, 5.127, 19.781], [5.886, 5.268, 21.883], [10.083, 4.21, 14.829], [10.132, 7.02, 20.232], [7.769, 5.788, 19.031], [8.287, 7.019, 23.892], [3.035, 0.02, 23.89], [3.359, 5.271, 22.078], [9.855, 3.543, 20.212], [0.594, 7.023, 23.838], [4.563, 3.524, 20.254], [5.845, 3.52, 23.841], [0.637, 8.769, 21.88], [3.035, 3.52, 23.893], [1.887, 5.27, 23.465], [8.286, 0.02, 23.89], [7.14, 8.77, 23.467], [9.979, 2.791, 17.202], [1.888, 1.768, 23.466], [0.293, 8.065, 17.804], [0.636, 5.271, 21.879], [4.622, 10.436, 20.23], [0.23, 8.921, 19.717], [2.99, 5.372, 13.626], [3.358, 1.772, 22.077], [8.61, 8.77, 22.076], [8.607, 5.272, 22.076], [8.489, 7.047, 17.632], [7.17, 3.15, 19.5], [6.518, 7.121, 16.768], [2.028, 9.56, 19.446], [8.286, 3.522, 23.893], [5.886, 1.762, 21.884], [3.469, 10.427, 18.474], [0.635, 1.762, 21.882], [5.911, 5.253, 16.354], [10.134, 5.556, 17.649], [7.138, 1.769, 23.468], [6.64, 1.01, 14.573], [5.035, 8.448, 16.174], [0.24, 5.172, 19.667], [3.357, 3.438, 18.489], [5.812, 1.767, 19.823], [4.473, 3.522, 22.37], [6.274, 8.918, 19.721], [3.035, 7.02, 23.891], [5.886, 8.768, 21.883], [1.517, 7.044, 15.341], [9.724, 0.022, 22.364], [7.138, 5.27, 23.468], [3.358, 8.771, 22.076], [0.595, 3.522, 23.835], [4.473, 7.022, 22.367], [5.846, 0.022, 23.839], [0.594, 0.021, 23.838], [7.78, 2.728, 14.284], [0.961, 1.331, 16.67], [5.41, 2.088, 15.681], [9.724, 7.021, 22.364], [3.005, 8.93, 16.955], [5.18, 9.282, 18.049], [9.554, 4.348, 16.511], [2.006, 1.699, 18.325], [1.41, 8.368, 16.498], [9.388, 9.855, 16.029], [4.448, 4.263, 13.408], [0.697, 9.814, 15.681], [1.472, 3.619, 13.458], [2.034, 4.725, 19.125], [2.912, 0.988, 15.939], [8.979, 1.748, 19.238], [5.68, 4.773, 14.451], [5.032, 4.32, 11.798], [3.58, 2.81, 14.014], [8.787, 8.28, 15.98], [8.049, 8.455, 18.911], [8.732, 0.562, 14.93], [7.923, 4.955, 16.438], [0.604, 1.932, 14.702], [9.453, 2.46, 14.248], [3.155, 6.786, 14.718], [4.172, 6.386, 16.109]]}, "structure_after_r2SCAN": {"cell_angstrom": [10.5, 10.5, 29.0], "elements": "O O O O Si O O Si O O O Si O O Si O O Si O O O O O O O O O O Si O Si O Si O O Si O Si O O O O Si O Si O O Si O O Si Si Si O O Si O O O O O Si Si O Si Si O Si Si Si O O O O O O O O O O O Hf Hf O Hf Hf O O O O O O O O O O O O O Hf O Hf O Hf O O O Hf O O O O Hf O O O O O Hf O Hf O Hf Hf Hf Hf Hf Hf Hf Hf O O O Hf Hf O O Hf O O O Hf O Hf O O Ge O Ge Ge Ge O Gd O O Gd O O O O O O O O Ge Ge O", "tags": "10111101010011110011001101001001100010001001010101010111000000010100100111211111222121211122212122222212121112221111221211211111212212222222111211111111111111111111111", "positions_angstrom": [[1.284, 1.977, 9.698], [8.316, 8.392, 5.285], [3.492, 3.584, 16.595], [1.95, 0.503, 11.719], [2.465, 1.809, 10.835], [8.489, 4.936, 11.989], [6.318, 6.711, 5.107], [4.048, 2.406, 15.616], [1.421, 1.264, 5.36], [6.279, 0.724, 10.152], [6.534, 1.057, 5.786], [5.37, 5.598, 5.798], [4.464, 9.358, 10.127], [4.417, 5.122, 9.414], [8.747, 9.059, 11.318], [10.114, 3.005, 12.538], [9.181, 1.003, 5.427], [1.27, 0.757, 8.658], [7.965, 10.292, 11.983], [7.84, 2.371, 11.377], [0.269, 9.429, 5.561], [5.67, 9.144, 5.593], [8.351, 7.613, 11.948], [3.233, 7.406, 8.969], [2.613, 5.385, 7.402], [6.676, 6.081, 10.493], [7.86, 4.992, 7.963], [8.038, 2.604, 7.143], [5.162, 5.621, 10.761], [3.978, 0.631, 5.561], [2.709, 4.539, 6.017], [9.171, 6.261, 9.824], [3.587, 8.05, 10.426], [3.137, 3.019, 6.314], [5.168, 0.045, 7.859], [8.206, 8.943, 8.185], [1.222, 9.867, 9.463], [0.126, 0.5, 5.944], [1.202, 4.577, 5.425], [2.591, 0.856, 7.731], [2.518, 3.144, 11.68], [9.595, 8.329, 7.607], [6.825, 8.054, 5.868], [4.382, 6.94, 11.297], [2.78, 1.459, 6.23], [3.817, 1.378, 10.015], [8.992, 4.563, 5.623], [8.158, 6.253, 11.1], [10.44, 6.802, 5.633], [6.056, 1.17, 12.887], [10.389, 5.257, 6.106], [1.297, 9.658, 11.079], [3.793, 6.082, 8.242], [10.316, 9.312, 11.594], [9.455, 3.723, 9.877], [6.973, 1.024, 11.57], [3.939, 5.173, 5.13], [8.042, 10.459, 7.62], [7.034, 8.044, 7.497], [0.086, 0.824, 7.556], [4.993, 6.322, 7.199], [9.786, 8.22, 5.992], [7.77, 4.099, 6.613], [8.273, 8.991, 9.774], [9.235, 4.966, 8.832], [4.886, 0.273, 9.464], [6.305, 4.276, 5.955], [5.329, 0.082, 6.236], [8.977, 3.486, 11.425], [7.97, 1.132, 6.508], [10.423, 5.112, 7.74], [2.267, 8.385, 11.3], [4.368, 8.344, 14.53], [6.474, 9.922, 15.6], [6.261, 7.006, 24.018], [5.694, 7.026, 20.287], [5.438, 4.659, 18.188], [10.214, -0.004, 20.442], [4.883, 1.686, 18.468], [9.985, 0.487, 17.486], [9.023, 1.754, 22.256], [2.303, 8.751, 23.644], [4.89, 0.002, 22.545], [7.516, 0.361, 19.744], [10.137, 3.504, 22.545], [6.461, 5.128, 19.948], [6.301, 5.249, 22.062], [10.316, 4.375, 14.907], [10.512, 6.989, 20.41], [8.017, 5.822, 19.122], [8.702, 7.0, 24.071], [3.451, 0.002, 24.069], [3.774, 5.253, 22.257], [10.23, 3.548, 20.396], [1.01, 7.004, 24.016], [4.927, 3.518, 20.415], [6.261, 3.502, 24.02], [1.053, 8.75, 22.06], [3.451, 3.502, 24.072], [2.302, 5.252, 23.644], [8.702, 0.001, 24.069], [7.555, 8.751, 23.646], [10.446, 2.958, 17.31], [2.303, 1.75, 23.645], [0.622, 8.222, 17.988], [1.051, 5.253, 22.058], [4.999, 10.444, 20.439], [0.639, 8.877, 19.953], [3.282, 5.565, 13.757], [3.774, 1.753, 22.256], [9.025, 8.751, 22.256], [9.022, 5.253, 22.254], [8.799, 7.118, 17.797], [7.51, 3.156, 19.678], [6.836, 7.21, 16.907], [2.441, 9.476, 19.723], [8.702, 3.504, 24.072], [6.301, 1.744, 22.063], [3.778, 10.425, 18.733], [1.051, 1.743, 22.06], [6.239, 5.359, 16.505], [10.461, 5.658, 17.842], [7.554, 1.75, 23.647], [6.878, 1.094, 14.678], [5.37, 8.547, 16.372], [0.628, 5.15, 19.851], [3.757, 3.424, 18.601], [6.174, 1.766, 20.01], [4.888, 3.503, 22.549], [6.591, 8.919, 19.92], [3.451, 7.002, 24.07], [6.302, 8.75, 22.062], [1.831, 7.194, 15.514], [10.14, 0.003, 22.543], [7.554, 5.252, 23.647], [3.774, 8.752, 22.255], [1.011, 3.504, 24.014], [4.889, 7.004, 22.546], [6.261, 0.003, 24.018], [1.01, 0.002, 24.016], [7.987, 2.828, 14.47], [1.26, 1.426, 16.693], [5.637, 2.207, 15.737], [10.139, 7.003, 22.543], [3.294, 9.139, 17.085], [5.458, 9.248, 18.275], [9.902, 4.484, 16.64], [2.356, 1.577, 18.352], [1.695, 8.54, 16.646], [9.609, 9.957, 16.076], [4.746, 4.476, 13.537], [0.945, 9.931, 15.786], [1.705, 3.8, 13.493], [2.389, 4.621, 19.298], [3.08, 1.155, 15.766], [9.347, 1.732, 19.4], [5.996, 4.967, 14.566], [5.157, 4.44, 11.87], [3.837, 3.04, 14.065], [9.113, 8.335, 16.141], [8.346, 8.452, 19.114], [8.941, 0.573, 14.891], [8.249, 5.057, 16.572], [0.798, 2.072, 14.732], [9.668, 2.642, 14.313], [3.47, 6.929, 14.906], [4.486, 6.481, 16.291]]}, "run_times": ["melt and quench of 2 cells with the learned potential PET-MAD, 64 runs (167 atoms): 2,115 to 6,260 s each on 4 vCPUs (AMD EPYC, Intel Xeon).", "r²SCAN relaxation in VASP, 127 runs (167 atoms): 898 to 16,058 s each on 16 vCPUs (AMD EPYC, Intel Xeon).", "HSE06 single point in VASP, 4 runs (167 atoms): 1,691 to 2,529 s each on 16 vCPUs (AMD EPYC).", "r²SCAN relaxation in VASP, with no result as it passed its time limit: 24,004 s on 16 vCPUs (AMD EPYC)."]}